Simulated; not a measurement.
{"formula": "Ni3VTe2Se2", "space_group": "Cmm2", "property": "orbital make-up of the electronic states", "method": {"name": "r²SCAN, with Löwdin's projections of the states", "program": "our DFT code", "known_error": "In our tests on 61 crystals, our DFT code and VASP agreed within 0.05 eV on a centre and 1 point on a share nine times in ten, but another choice of orbitals often changes a share by 10 to 60% of itself, and typically moves a centre by 0.1 eV, or by 0.3 for an early metal's d and 0.7 for a metal's p."}, "notes": ["Our DFT code projects the states on free atoms' orbitals, made orthogonal by Löwdin's method, and our own script averages over energy, so counts and shares are approximate.", "A shell's centre is the mean energy of the middle 80% of its filled states, over all its element's atoms, and its marks are the means around their 10% and 90% points. Its count includes its share of the bonds, so a formally empty shell has one too.", "Energies are from the Fermi level, and states are counted down to −12 eV, or −17 for V 3d, Te 5s, Te 5p and Se 4p. A shell may have gaps between its marks, so its centre is a mean and needn't be a level. Weight in a distant band can pull a mark far out, and the centre too.", "Densities of states are of both spins, and are converged to about 5%, except beside narrow peaks and in dips. Those at the Fermi level are averaged over about 0.1 eV, so beside a steep edge they take in its tail.", "The rest of the states lies in shells that aren't named, such as most elements' outer s, or in no orbital, as between the atoms. Most metals' empty p shells aren't projected on, so their neighbours' counts and shares take in part of that weight.", "These states are calculated without spin–orbit coupling, which would split Se 4p and Te 5p.", "The remaining notes are on the crystal's structure and ground state.", "Without a U, r²SCAN can turn an insulating sulfide or selenide with moments into a metal, as r²SCAN did GaV₄S₈ in our tests, though most such metals had no gap in HSE06 either.", "r²SCAN can give a metal moments that are too large, or that the real one lacks, and can choose the wrong order."], "values": {"filled_shells": {"Ni 3d": {"electrons_per_atom": 8.8, "centre_eV": -1.81, "lower_mark_eV": -3.7, "upper_mark_eV": -0.6}, "V 3d": {"electrons_per_atom": 4.0, "centre_eV": -2.03, "lower_mark_eV": -5.2, "upper_mark_eV": -0.4}, "Te 5s": {"electrons_per_atom": 1.8, "centre_eV": -11.72, "lower_mark_eV": -12.1, "upper_mark_eV": -7.9}, "Te 5p": {"electrons_per_atom": 4.3, "centre_eV": -3.4, "lower_mark_eV": -5.3, "upper_mark_eV": -1.0}, "Se 4p": {"electrons_per_atom": 4.5, "centre_eV": -4.04, "lower_mark_eV": -5.4, "upper_mark_eV": -1.5}}, "states_at_the_fermi_level_per_eV_per_atom": 0.52, "mean_states_per_eV_per_atom_in_ranges_from_the_fermi_level": {"−1.5 to 0 eV": 1.37, "−0.3 to 0 eV": 0.79, "0 to 0.3 eV": 0.48, "0 to 1.5 eV": 0.46}, "shares_at_the_fermi_level_percent": {"Ni 3d": 55, "Te 5p": 18, "Se 4p": 13, "V 3d": 10, "the rest": 4}, "states_at_the_fermi_level_per_eV_per_atom_of_its_element": {"Ni 3d": 0.77, "V 3d": 0.43, "Te 5s": 0.006, "Te 5p": 0.37, "Se 4p": 0.27}}, "structure": {"cell": {"a": 7.87, "b": 7.894, "c": 5.569}, "sites": [["Ni", "2a", 0, 0, 0], ["Ni", "4c", 0.25, 0.25, 0.4735], ["V", "2a", 0, 0, 0.4885], ["Te", "4e", 0, 0.2641, 0.7519], ["Se", "4d", 0.2425, 0, 0.2449]], "relaxed_in": "r²SCAN", "starting_structure": "a calculated one from the Open Quantum Materials Database"}, "ground_state": {"method": "r²SCAN", "program": "our DFT code", "energy_above_hull_meV_per_atom": 74, "magnetic_order": "ferromagnetic"}, "notes_on_the_results": {"notes": ["Within 1.5 eV of the Fermi level the density of states, per eV and atom and averaged over about 0.1 eV, is highest (2.66) at −1.40 eV. It stays above half of that from −1.68 to −1.02 eV, which reaches beyond those 1.5 eV. Within 1.5 eV of the Fermi level it is lowest (0.064) at +0.85 eV."]}, "run_times": {"this_property": ["Our DFT code, r²SCAN single point with density of states (8 atoms, 7×7×7 k-mesh, 12×12×12 k-mesh for the density of states, spin-polarised): 2.0 min on 16 vCPUs (AMD EPYC)."]}}